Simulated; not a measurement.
{"material": "amorphous Si₇₇N₂₃ at 2.250 g/cm³", "family": "covalent amorphous films", "design": {"base": "Si", "second": "N", "second_percent": 23, "third": null, "third_percent": 0, "fourth": null, "fourth_percent": 0, "packing": 89}, "nominal_atomic_percent": {"N": 23.0, "Si": 77.0}, "method": "One cell of this glass, which learned potentials quenched from the melt and DFT then relaxed. One cell's values scatter about the glass's. Springs hindered gas molecules from forming while it was hot, and where there is Si they also hinder any O from bonding to C or H. The density is an input. So fast a quench leaves far more dangling bonds than a real film has, and the composition may really crystallise or unmix. VASP then calculated the cells in r²SCAN+rVV10 at one k-point, without spin. A cell counts as relaxed if no force is over 0.15 eV/Å. A learned potential proposes how the ions follow a strain or a field, and directions in which it slides are pinned. That can leave one cell's modulus a fifth too high. The moduli are Voigt's averages, an upper bound. Neighbours are counted within 0.4 Å of the sum of their covalent radii but not across four-membered rings, and their means are over the atoms other than hydrogen. The mean bond length averages each kind of bond's median, and leaves out bonds to hydrogen. The formation energy is from the elements' crystals and molecules, whose runs had their own cutoff and k-meshes, with no correction. The electrons' responses are plain r²SCAN's. The spectrum is of independent electrons on a finer mesh, with the empty bands raised by HSE06's shift. The index is at 633 nm, from ε∞ in a finite field, with that spectrum's dispersion. A defect's absorption can pull a cell's index below √ε∞.", "check_against_measurements": {"summary": "Against measurements on deposited films, at their measured densities, this method's mean error, and its root-mean-square error in a change, were: Young's modulus 15% high and 31% (9 cases, and 4 with no value); index 31% high and 76% (10 cases, and 7 with no value); dielectric constant κ 4% low and 23% (13 cases, and 1 with no value). Over amorphous materials of all sorts, they were 1% high and 2% for 50 bond lengths, and 1% high and 13% for 53 coordination numbers. The index did no better than predicting no change. No formation energy or thermal conductivity was compared.", "properties": {"Young's modulus": {"bar": "missed, with an error in a change of 31%, against a bar of 22% and 143% for predicting no change", "least_change_taken_as_resolved": "37%"}, "dielectric constant κ": {"bar": "missed, with an error in a change of 23%, against a bar of 15% and 40% for predicting no change", "least_change_taken_as_resolved": "27%"}, "mean bond length": {"bar": "missed, with an error in a change of 2.7% among films, against a bar of 2% and 22% for predicting no change", "least_change_taken_as_resolved": "4%"}, "mean coordination number": {"bar": "missed, with an error in a change of 13% (15% among films), against a bar of 10% and 69% for predicting no change", "least_change_taken_as_resolved": "17%"}}, "failed": {"refractive index": "an error in a change of 76%, against a bar of 3.5% and 18% for predicting no change"}}, "atoms_in_the_cell": {"N": 22, "Si": 75}, "density_g_per_cm3": 2.25, "youngs_modulus_gpa": 126.663, "mean_coordination": 3.67, "mean_bond_length_angstrom": 2.186, "formation_energy_ev_per_atom": -0.146, "pressure_gpa": -7.157, "bulk_modulus_gpa": 62.153, "shear_modulus_gpa": 54.58, "failures": [], "structure_from_the_learned_potential": {"cubic_cell_side_angstrom": 12.124, "positions_angstrom": {"N": [[0.732, 2.749, 4.796], [9.343, 8.8, 2.922], [11.33, 7.296, 1.381], [5.356, 4.097, 2.291], [3.863, 8.843, 1.047], [7.417, 3.438, 4.097], [2.622, 4.89, 10.604], [12.123, 4.9, 2.999], [4.61, 6.49, 3.462], [1.988, 6.75, 2.175], [3.676, 3.15, 8.721], [10.464, 10.007, 1.045], [8.213, 2.43, 7.884], [3.37, 3.172, 0.659], [0.969, 2.192, 1.952], [7.614, 0.218, 0.362], [8.673, 7.766, 0.435], [4.157, 5.981, 0.634], [1.898, 7.464, 11.627], [0.438, 5.13, 0.218], [2.674, 4.216, 3.208], [5.291, 4.374, 10.65]], "Si": [[8.864, 9.311, 1.292], [6.902, 3.357, 2.397], [12.039, 6.211, 9.165], [8.225, 5.838, 8.968], [9.696, 2.878, 0.504], [5.774, 7.978, 6.747], [2.76, 11.846, 0.094], [6.702, 11.433, 3.184], [11.273, 8.276, 10.012], [8.404, 7.429, 3.61], [1.957, 0.362, 7.459], [8.272, 1.004, 9.011], [2.185, 3.821, 9.269], [3.891, 4.547, 11.735], [11.48, 3.927, 11.576], [11.054, 8.826, 2.271], [5.242, 9.345, 12.043], [8.031, 11.991, 5.125], [7.065, 10.708, 0.947], [6.161, 11.724, 6.671], [4.365, 10.834, 10.448], [7.512, 1.078, 1.92], [4.433, 11.136, 3.708], [10.803, 8.94, 6.26], [5.333, 5.844, 1.96], [1.575, 1.206, 5.14], [1.592, 6.462, 5.541], [3.003, 7.326, 0.841], [0.748, 2.357, 10.468], [7.812, 6.57, 1.519], [8.009, 4.47, 0.611], [7.625, 8.16, 8.557], [0.813, 11.091, 11.139], [10.152, 5.484, 10.353], [6.967, 4.593, 5.388], [3.858, 3.245, 2.383], [8.623, 2.245, 4.638], [0.937, 9.674, 3.415], [8.819, 5.288, 6.713], [2.883, 5.962, 3.529], [5.144, 1.637, 6.096], [1.064, 3.492, 3.206], [1.069, 8.791, 5.689], [9.892, 6.891, 5.337], [10.163, 11.755, 8.153], [10.272, 11.231, 5.695], [4.986, 4.313, 8.912], [2.582, 10.173, 7.008], [6.159, 7.66, 10.468], [1.307, 5.934, 11.027], [11.861, 3.625, 5.995], [6.597, 3.156, 7.333], [0.251, 0.301, 9.204], [9.52, 3.056, 6.671], [9.86, 9.341, 8.436], [4.697, 10.061, 5.906], [6.752, 5.331, 10.853], [2.022, 2.051, 0.462], [11.799, 0.88, 2.181], [1.068, 5.003, 7.476], [3.141, 9.123, 9.063], [9.706, 1.83, 2.599], [3.98, 1.537, 8.086], [9.012, 0.804, 11.513], [11.004, 11.53, 0.342], [0.068, 11.763, 4.154], [0.392, 6.044, 1.714], [1.364, 8.831, 10.593], [3.06, 10.196, 1.945], [11.696, 5.525, 4.615], [3.784, 1.326, 4.069], [10.276, 7.24, 12.017], [4.6, 7.09, 8.667], [6.003, 6.693, 4.666], [5.853, 0.162, 8.993]]}}, "structure_relaxed_by_dft": {"cubic_cell_side_angstrom": 12.124, "positions_angstrom": {"N": [[0.708, 2.751, 4.797], [9.346, 8.795, 2.901], [11.337, 7.301, 1.36], [5.357, 4.11, 2.288], [3.867, 8.842, 1.049], [7.425, 3.44, 4.095], [2.613, 4.898, 10.596], [12.111, 4.903, 2.995], [4.616, 6.483, 3.455], [1.984, 6.734, 2.166], [3.656, 3.161, 8.72], [10.473, 10.006, 1.037], [8.175, 2.459, 7.885], [3.358, 3.197, 0.678], [0.975, 2.189, 1.949], [7.617, 0.2, 0.38], [8.689, 7.751, 0.448], [4.149, 5.99, 0.625], [1.885, 7.472, 11.623], [0.418, 5.116, 0.199], [2.661, 4.221, 3.221], [5.282, 4.37, 10.651]], "Si": [[8.872, 9.32, 1.271], [6.893, 3.332, 2.406], [11.988, 6.214, 9.162], [8.238, 5.82, 8.963], [9.687, 2.874, 0.545], [5.782, 7.992, 6.744], [2.772, 11.86, 0.091], [6.711, 11.377, 3.199], [11.287, 8.301, 9.999], [8.428, 7.429, 3.605], [1.951, 0.38, 7.457], [8.281, 1.034, 8.999], [2.16, 3.821, 9.278], [3.876, 4.553, 11.736], [11.461, 3.878, 11.589], [11.061, 8.822, 2.258], [5.242, 9.357, 12.045], [8.032, 11.983, 5.136], [7.068, 10.698, 0.953], [6.163, 11.714, 6.686], [4.368, 10.864, 10.449], [7.509, 1.049, 1.949], [4.442, 11.139, 3.722], [10.807, 8.939, 6.248], [5.337, 5.854, 1.936], [1.58, 1.22, 5.14], [1.6, 6.459, 5.567], [2.992, 7.327, 0.836], [0.759, 2.34, 10.469], [7.865, 6.53, 1.509], [8.001, 4.441, 0.616], [7.651, 8.166, 8.566], [0.832, 11.085, 11.149], [10.158, 5.417, 10.364], [6.98, 4.612, 5.379], [3.856, 3.263, 2.398], [8.619, 2.223, 4.644], [0.939, 9.654, 3.422], [8.827, 5.298, 6.691], [2.874, 5.968, 3.539], [5.164, 1.621, 6.089], [1.052, 3.491, 3.205], [1.076, 8.784, 5.703], [9.91, 6.896, 5.328], [10.171, 11.782, 8.121], [10.304, 11.226, 5.666], [4.979, 4.303, 8.91], [2.583, 10.184, 7.015], [6.163, 7.659, 10.477], [1.292, 5.939, 11.012], [11.841, 3.628, 6.004], [6.567, 3.2, 7.31], [0.244, 0.302, 9.199], [9.481, 3.04, 6.676], [9.873, 9.364, 8.428], [4.687, 10.067, 5.919], [6.748, 5.326, 10.862], [2.042, 2.046, 0.461], [11.807, 0.883, 2.185], [1.039, 5.004, 7.495], [3.147, 9.16, 9.087], [9.703, 1.791, 2.618], [3.981, 1.559, 8.068], [9.009, 0.783, 11.519], [11.02, 11.527, 0.34], [0.087, 11.761, 4.152], [0.384, 6.038, 1.695], [1.363, 8.856, 10.6], [3.069, 10.201, 1.949], [11.704, 5.535, 4.611], [3.798, 1.34, 4.09], [10.28, 7.225, 11.985], [4.625, 7.084, 8.668], [5.999, 6.701, 4.667], [5.836, 0.192, 8.991]]}}, "run_times": ["melt and quenches on learned NEPs in LAMMPS, and an anneal on PET-MAD-S 1.6, 6 runs (97 to 103 atoms): 4,462 to 6,004 s each on 4 vCPUs (AMD EPYC).", "r²SCAN+rVV10 relaxation in VASP, 6 runs (97 to 103 atoms): 453 to 1,578 s each on 16 vCPUs (AMD EPYC).", "r²SCAN response to a field in VASP, 4 runs (97 to 103 atoms): 1,270 to 3,655 s each on 16 vCPUs (AMD EPYC, Intel Xeon).", "r²SCAN response to a field in VASP (again, by damped steps, as the Born charges had missed their sum rule) (97 atoms): 4,753 s on 16 vCPUs (Intel Xeon).", "r²SCAN+rVV10 force constants in VASP, 4 runs (97 to 103 atoms): 497 to 1,031 s each on 16 vCPUs (AMD EPYC, Intel Xeon).", "r²SCAN+rVV10 elastic constants in VASP, 6 runs (97 to 103 atoms): 922 to 2,369 s each on 16 vCPUs (AMD EPYC, Intel Xeon).", "HSE06 levels in VASP, 4 runs (97 to 103 atoms): 89 to 150 s each on 16 vCPUs (AMD EPYC, Intel Xeon).", "r²SCAN optical spectrum in VASP, 4 runs (97 to 103 atoms): 512 to 931 s each on 16 vCPUs (AMD EPYC, Intel Xeon).", "r²SCAN response to a field in VASP (again, by damped steps, as the Born charges had missed their sum rule), with no result: 8,624 s on 16 vCPUs (AMD EPYC)."]}